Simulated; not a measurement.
{"formula": "Y2Ni2Al3", "space_group": "C2/m", "property": "electric field gradients and quadrupole couplings", "method": {"name": "r²SCAN", "program": "our DFT code", "known_error": "In our tests on 74 crystals, none a known magnet or with a U, 83 quadrupole couplings lay typically 10% from the measured ones, but small ones can be far off, and in four salts with nearly degenerate d orbitals Fe's Mössbauer splittings were mostly 1.6 to 3 times too large."}, "notes": ["The gradients are for atoms at rest. Vzz is the tensor's principal value of largest size. A coupling is the size of eQVzz/h, for the isotope's tabulated quadrupole moment Q (Stone, IAEA, INDC(NDS)-0833, 2021). A site's number counts its element's sites in the structure's order.", "The gradient at Ni is less sure than the known error says. In our repeats of gradients over 0.3 × 10²¹ V/m² that passed our other checks, our DFT code's and VASP's sizes differed by over a quarter at 17 of 48 sites of Ni and 12 of 44 of Ir, against 4% of all others.", "The gradients are those of the magnetic state, whose order, uneven filling of the orbitals or slight distortion can give a site a gradient or an asymmetry that the structure's symmetry forbids. Where it makes a site's atoms differ, the largest is given. An NQR line leaves out the hyperfine field of that order, which would split it."], "caution": "Some of these results are doubtful; see the notes after them.", "structure": {"cell": {"a": 10.239, "b": 4.027, "c": 6.876, "beta": 117.53}, "sites": [["Y", "4i", 0.3605, 0, 0.2228], ["Ni", "4i", 0.3672, 0, 0.7933], ["Al", "2a", 0, 0, 0], ["Al", "4i", 0.1461, 0, 0.4388]], "relaxed_in": "r²SCAN", "starting_structure": "a calculated one from the Alexandria database"}, "values": {"sites": {"Y": {"Vzz_1e21_V_per_m2": -7.58, "asymmetry": 0.69}, "Ni": {"Vzz_1e21_V_per_m2": 1.95, "asymmetry": 0.16, "isotope": "61Ni", "quadrupole_coupling_size_MHz": 7.62, "highest_NQR_line_MHz": 3.83}, "Al1": {"Vzz_1e21_V_per_m2": -2.55, "asymmetry": 0.91, "Vzz_axis": "along b", "isotope": "27Al", "quadrupole_coupling_size_MHz": 9.04, "highest_NQR_line_MHz": 2.43}, "Al2": {"Vzz_1e21_V_per_m2": 2.08, "asymmetry": 0.4, "Vzz_axis": "at 68° to its shortest bond (to Ni)", "isotope": "27Al", "quadrupole_coupling_size_MHz": 7.38, "highest_NQR_line_MHz": 2.15}}}, "ground_state": {"method": "r²SCAN", "program": "our DFT code", "energy_above_hull_meV_per_atom": 34, "magnetic_order": "ferromagnetic", "kind_of_order_is_decided_in_this_method": false}, "notes_on_the_results": {"notes": ["By Löwdin's projections, Al1's p orbital along the axis of Vzz holds 0.96 electrons, and the two across it 0.82 each on average; Al2's p orbital along the axis of Vzz holds 0.77 electrons, and the two across it 0.84 each on average. These counts move charge from anions to cations, so they compare only between sites with like neighbours, and to about 0.03 electron. In our tests an imbalance of under 0.2 electron followed the gradient poorly.", "At Y and Ni, a coarser mesh of k-points may change the gradient by up to a quarter, or by 0.04 × 10²¹ V/m² where it is small.", "Where the asymmetry is near 1, Vzz's sign and axis say little.", "The remaining notes are on the crystal's structure and ground state.", "The magnetic order is undecided, since the lowest states are too close to rank with confidence. DFT often gives a metal weak moments that the real one lacks, so this one's may not be real."]}, "run_times": {"this_property": ["Our DFT code, r²SCAN single point with electric field gradients, 2 runs (7 atoms, spin-polarised): 76 s (1,536 k-points) and 2.3 min (3,240 k-points) on 16 vCPUs (AMD EPYC).", "Our DFT code, r²SCAN single point (7 atoms, 720 k-points, spin-polarised): 35 s on 16 vCPUs (AMD EPYC).", "Together these used 66 vCPU-minutes."]}}